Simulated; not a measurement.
{"material": "amorphous SiO₂/largely crystalline HfO₂ with an oxide layer of 50% Ce and 50% Sr", "family": "dipole layers between amorphous silica and largely crystalline hafnia", "design": {"dopant": "Sr", "codopant": "Ce", "share": 50}, "added_cations_1e14_per_cm2": {"Ce": 3.63, "Sr": 3.63}, "method": "Learned potentials made this structure. NEP89 quenched the two films, and PET-MAD relaxed them, and then, with every mass set to 25 u, melted the middle of the stack at 5000 K, held it at 3200 K for 4.5 ps, cooled it to 1400 K in 9 ps and then to 100 K, and relaxed it. r²SCAN at 500 eV (PAW, Γ point, dipole correction) then relaxed it for up to 12 steps, towards 0.12 eV/Å. Atoms tagged 0 stayed where the potentials put them, and those tagged 2 moved as one body. The undoped stacks' and crystalline oxides' values were calculated beforehand in the DFT code, with the same PAW files. A threshold shift is the vacuum step of a blank, which is the same stack with a layer of HfO₂, less this stack's.", "check_against_measurements": "This method missed its check: for six elements, differences between mean shifts were 0.32 V off, where 0.25 was allowed and predicting no change gives 0.44. That supports a large change's direction, and not its size. The other quantities are unchecked. No measured shift was compared for Ce. Measured with Sr alone, in other stacks: the most negative of five caps of unknown dose (Kirsch et al., Applied Physics Letters, 2008), whose shifts were 0.25 to 0.6 V in size (Sivasubramani et al., VLSI Symposium 2007).", "limits": "There is no silicon channel, gate metal or fixed charge, and the layer was put at the interface by hand. The potentials have no explicit long-range electrostatics. PET-MAD's energies favour large dipoles more than r²SCAN's do, so it probably exaggerates differences between layers. The slab's free faces can set its gap. The melt's height is fixed by an assumed volume for each oxide, which the added thickness mostly repeats.", "note": "This is one small glass. Its step scatters from glass to glass by 0.6 to 1.2 V, depending on the layer, so only the mean of many is a prediction. A state's shares are as the DFT code divides it among the atoms, and another division would give other shares.", "zero_of_the_shifts": "The blank only adds HfO₂ to HfO₂, which should shift nothing, yet its vacuum step lies 0.26 ± 0.05 V from that of the stack with no layer, for an unknown cause. So the zero of these shifts is unsure by about that much, and those from the blank were mostly more negative than the measured ones.", "threshold_shift_of_all_cells_V": {"mean": -0.709, "standard_error": 0.071, "cells": 123, "mean_from_the_stack_with_no_layer": -0.44}, "r2SCAN": {"vacuum_step_hafnia_less_silica_eV": 0.12, "slab_gap_eV": 0.588, "highest_filled_state_shares": {"O": 0.95, "Si": 0.0, "Hf": 0.05, "Ce": 0.0, "Sr": 0.0}, "lowest_empty_state_shares": {"O": 0.04, "Si": 0.0, "Hf": 0.0, "Ce": 0.96, "Sr": 0.0}, "threshold_shift_V": -1.76, "largest_force_left_eV_per_angstrom": 0.537, "dopants": {"Ce": {"effective_coordination_number": 5.25, "oxygen_bond_angstrom": 2.254, "share_of_its_oxygens_on_Si": 0.39, "share_of_its_oxygens_on_Hf": 0.61}, "Sr": {"effective_coordination_number": 5.87, "oxygen_bond_angstrom": 2.586, "share_of_its_oxygens_on_Si": 0.65, "share_of_its_oxygens_on_Hf": 0.52}}, "Si_O_Si_bridges": 41, "oxygens_on_one_Si": 14, "O_O_bonds": 0}, "HSE06_on_that_structure": {"vacuum_step_hafnia_less_silica_eV": 0.119, "slab_gap_eV": 2.017}, "structure_from_the_learned_potentials": {"cell_angstrom": [10.5, 10.5, 29.0], "elements": "O O Si O Si O Si O O O O Si O Si O O Si O O O O O O Si O O O O Si O O O Si Si Si O O Si O O Si O Si O O Si Si O O Si O Si Si O Si Si O O O O O O O O O O O Si O O Si Si O O Hf Hf O O O Hf Hf O O O O Hf Hf O Hf O Hf Hf O O O O O O O Hf Hf O O O O O O O O O Hf Hf O O O Hf Hf O O Hf O Hf O O O O Hf O Hf Hf O Hf Hf O O O O O Hf O Hf O O O O Ce O O O O O O O Sr O Ce O Sr O Sr Ce O Sr Ce", "tags": "00001100111011010101000000110000100001011011001110101111010001100100101011122122111212212221211121221111211112211212122221222111222112221212122111111111111111111111", "positions_angstrom": [[2.664, 7.051, 7.334], [5.564, 3.476, 7.806], [6.219, 0.589, 6.836], [2.446, 10.055, 8.746], [4.242, 4.404, 11.529], [5.323, 8.519, 11.207], [6.163, 3.412, 6.305], [1.375, 8.033, 5.302], [7.103, 9.8, 12.414], [7.387, 6.494, 10.216], [2.169, 0.854, 13.367], [8.824, 4.387, 7.123], [4.932, 5.901, 11.652], [8.116, 4.505, 14.228], [7.292, 1.156, 7.948], [0.441, 5.569, 10.834], [5.41, 6.345, 5.812], [3.804, 7.127, 9.68], [6.736, 7.254, 5.503], [0.246, 0.081, 9.835], [0.376, 8.959, 7.553], [8.032, 5.595, 7.803], [9.531, 3.603, 8.364], [0.558, 3.048, 8.386], [3.46, 4.846, 8.384], [6.916, 9.828, 6.101], [9.116, 10.421, 17.968], [5.998, 0.502, 10.257], [0.179, 8.973, 5.955], [4.008, 6.889, 5.118], [3.392, 2.081, 8.406], [5.607, 4.732, 5.488], [1.141, 4.15, 11.176], [7.649, 8.38, 6.293], [3.836, 6.4, 8.262], [9.908, 4.815, 5.983], [5.872, 1.86, 5.839], [9.468, 0.413, 10.786], [5.21, 6.528, 7.41], [1.171, 8.178, 10.064], [3.677, 0.463, 13.738], [7.77, 8.082, 7.904], [4.157, 7.338, 11.253], [9.71, 6.977, 9.122], [9.162, 8.438, 5.656], [3.307, 0.58, 7.784], [8.141, 6.828, 8.835], [9.907, 0.491, 12.285], [0.474, 3.427, 12.413], [0.934, 4.253, 5.877], [2.673, 4.576, 11.421], [4.21, 3.451, 8.67], [7.433, 0.673, 9.51], [8.35, 9.902, 9.994], [0.992, 9.413, 8.988], [5.752, 10.074, 11.607], [0.987, 2.714, 5.256], [4.817, 3.613, 10.199], [1.383, 4.032, 7.407], [1.86, 5.415, 5.244], [4.829, 0.07, 7.532], [1.092, 3.134, 9.888], [8.462, 1.738, 10.298], [2.594, 0.757, 6.329], [7.766, 3.491, 6.324], [0.258, 8.337, 17.964], [0.278, 0.039, 5.448], [2.464, 6.873, 5.714], [3.061, 7.669, 12.342], [0.528, 1.597, 7.637], [0.012, 7.086, 10.501], [1.073, 1.298, 6.107], [7.146, 3.286, 13.752], [4.328, 4.792, 15.404], [6.875, 8.46, 15.854], [2.435, 8.653, 23.462], [0.965, 8.656, 22.068], [7.163, 1.594, 19.118], [8.936, 8.664, 21.861], [2.437, 1.652, 23.461], [5.228, 1.706, 19.477], [4.882, 3.48, 20.27], [7.42, 8.494, 19.112], [1.29, 10.405, 23.882], [0.888, 8.393, 14.982], [2.436, 5.15, 23.459], [10.353, 3.403, 22.346], [9.951, 3.361, 20.199], [7.69, 5.155, 23.446], [3.734, 6.902, 23.831], [5.099, 6.904, 22.356], [9.119, 1.6, 19.558], [3.733, 10.403, 23.836], [7.574, 5.426, 15.469], [1.7, 0.231, 16.569], [2.899, 7.046, 19.436], [8.936, 1.654, 21.864], [4.716, 3.529, 12.746], [0.968, 5.152, 22.063], [5.097, 10.404, 22.358], [3.802, 5.226, 19.795], [6.287, 7.755, 14.09], [8.794, 8.361, 15.856], [10.116, 5.49, 17.943], [3.682, 8.658, 21.875], [6.448, 10.363, 16.251], [5.969, 7.131, 17.035], [6.379, 3.162, 16.389], [8.189, 5.492, 12.917], [6.212, 8.655, 22.062], [5.1, 3.403, 22.355], [2.823, 4.364, 16.842], [10.154, 6.903, 20.112], [6.214, 1.652, 22.069], [2.121, 4.622, 18.771], [10.355, 6.904, 22.344], [9.295, 8.815, 19.427], [8.987, 6.907, 23.814], [6.543, 10.402, 23.88], [7.689, 8.655, 23.447], [8.94, 5.156, 21.86], [1.243, 6.632, 18.472], [1.289, 3.404, 23.882], [8.985, 10.407, 23.824], [3.686, 1.651, 21.875], [10.104, 10.462, 20.258], [0.041, 9.609, 16.292], [4.019, 9.071, 17.518], [7.691, 1.653, 23.451], [10.351, 10.407, 22.348], [3.734, 3.399, 23.831], [6.375, 5.12, 17.14], [3.626, 0.216, 16.588], [6.214, 5.155, 22.061], [6.544, 3.407, 23.876], [1.292, 6.901, 23.877], [4.144, 1.703, 17.848], [8.984, 3.405, 23.817], [9.152, 5.088, 19.594], [3.686, 5.15, 21.875], [5.298, 3.254, 14.635], [0.968, 1.655, 22.066], [6.545, 6.906, 23.875], [5.276, 6.606, 20.241], [5.039, 10.388, 20.198], [5.198, 8.401, 19.174], [3.758, 9.675, 14.711], [4.281, 1.551, 14.841], [1.801, 3.198, 15.624], [2.006, 6.15, 16.578], [9.734, 7.743, 11.756], [9.218, 2.542, 17.777], [4.558, 4.809, 17.957], [10.113, 6.267, 15.607], [9.535, 3.918, 14.721], [7.493, 7.616, 12.306], [9.694, 0.746, 15.308], [1.085, 9.194, 12.704], [7.406, 4.988, 18.778], [3.51, 7.306, 14.85], [0.498, 2.208, 14.242], [4.574, 0.326, 12.401], [7.517, 3.999, 11.072], [7.949, 1.434, 16.634]]}, "structure_after_r2SCAN": {"cell_angstrom": [10.5, 10.5, 29.0], "elements": "O O Si O Si O Si O O O O Si O Si O O Si O O O O O O Si O O O O Si O O O Si Si Si O O Si O O Si O Si O O Si Si O O Si O Si Si O Si Si O O O O O O O O O O O Si O O Si Si O O Hf Hf O O O Hf Hf O O O O Hf Hf O Hf O Hf Hf O O O O O O O Hf Hf O O O O O O O O O Hf Hf O O O Hf Hf O O Hf O Hf O O O O Hf O Hf Hf O Hf Hf O O O O O Hf O Hf O O O O Ce O O O O O O O Sr O Ce O Sr O Sr Ce O Sr Ce", "tags": "00001100111011010101000000110000100001011011001110101111010001100100101011122122111212212221211121221111211112211212122221222111222112221212122111111111111111111111", "positions_angstrom": [[2.664, 7.051, 7.334], [5.564, 3.476, 7.806], [6.219, 0.589, 6.836], [2.446, 10.055, 8.746], [4.251, 4.219, 11.587], [5.351, 8.359, 11.33], [6.163, 3.412, 6.305], [1.375, 8.033, 5.302], [7.137, 9.721, 12.386], [7.421, 6.512, 10.269], [2.224, 0.837, 13.197], [8.824, 4.387, 7.123], [4.814, 5.765, 11.659], [8.305, 4.356, 14.25], [7.292, 1.156, 7.948], [0.814, 5.634, 10.767], [5.41, 6.345, 5.812], [3.831, 7.138, 9.669], [6.736, 7.254, 5.503], [0.275, 0.147, 9.816], [0.376, 8.959, 7.553], [8.032, 5.595, 7.803], [9.531, 3.603, 8.364], [0.558, 3.048, 8.386], [3.46, 4.846, 8.384], [6.916, 9.828, 6.101], [9.426, 10.186, 17.832], [6.025, 0.281, 10.16], [0.179, 8.973, 5.955], [4.008, 6.889, 5.118], [3.392, 2.081, 8.406], [5.607, 4.732, 5.488], [1.139, 4.096, 11.168], [7.649, 8.38, 6.293], [3.836, 6.4, 8.262], [9.908, 4.815, 5.983], [5.872, 1.86, 5.839], [9.488, 0.385, 10.774], [5.21, 6.528, 7.41], [1.154, 8.229, 10.053], [3.709, 0.391, 13.6], [7.77, 8.082, 7.904], [4.139, 7.229, 11.259], [9.731, 6.874, 9.153], [9.162, 8.438, 5.656], [3.307, 0.58, 7.784], [8.145, 6.819, 8.862], [9.936, 0.438, 12.277], [0.086, 3.457, 12.162], [0.934, 4.253, 5.877], [2.656, 4.123, 11.768], [4.21, 3.451, 8.67], [7.462, 0.578, 9.479], [8.435, 9.841, 9.952], [0.986, 9.449, 8.981], [5.781, 9.94, 11.56], [0.987, 2.714, 5.256], [4.75, 3.54, 10.19], [1.383, 4.032, 7.407], [1.86, 5.415, 5.244], [4.829, 0.07, 7.532], [1.175, 3.135, 9.846], [8.435, 1.665, 10.307], [2.594, 0.757, 6.329], [7.766, 3.491, 6.324], [0.349, 7.868, 17.821], [0.278, 0.039, 5.448], [2.464, 6.873, 5.714], [3.009, 7.549, 12.305], [0.528, 1.597, 7.637], [0.092, 7.056, 10.492], [1.073, 1.298, 6.107], [7.435, 3.114, 13.668], [4.466, 4.475, 15.234], [6.989, 8.195, 16.142], [2.657, 7.974, 23.295], [1.187, 7.977, 21.901], [7.37, 0.986, 19.082], [9.158, 7.985, 21.694], [2.659, 0.972, 23.294], [5.446, 1.071, 19.438], [5.069, 2.885, 20.103], [7.599, 8.162, 18.64], [1.511, 9.726, 23.715], [1.038, 8.203, 14.932], [2.658, 4.47, 23.292], [10.575, 2.724, 22.179], [10.358, 2.663, 20.095], [7.912, 4.476, 23.279], [3.956, 6.223, 23.664], [5.321, 6.225, 22.189], [9.341, 1.004, 19.515], [3.955, 9.723, 23.67], [7.716, 5.14, 15.535], [2.059, -0.236, 16.716], [3.164, 6.546, 19.173], [9.158, 0.975, 21.697], [5.084, 3.376, 12.634], [1.19, 4.473, 21.896], [5.319, 9.724, 22.191], [3.964, 4.596, 19.637], [6.425, 7.624, 14.279], [8.872, 8.232, 15.781], [10.348, 5.012, 17.66], [3.904, 7.978, 21.709], [6.546, 10.164, 16.184], [6.11, 6.602, 17.111], [6.618, 2.785, 16.258], [8.318, 5.469, 13.032], [6.433, 7.976, 21.895], [5.322, 2.724, 22.188], [2.943, 4.044, 16.608], [10.346, 6.242, 19.917], [6.436, 0.973, 21.902], [2.251, 4.189, 18.58], [10.577, 6.225, 22.177], [9.419, 8.157, 19.325], [9.208, 6.228, 23.647], [6.765, 9.722, 23.713], [7.91, 7.976, 23.28], [9.161, 4.477, 21.694], [1.4, 6.181, 18.349], [1.511, 2.725, 23.715], [9.207, 9.727, 23.657], [3.907, 0.971, 21.708], [10.286, 9.772, 20.104], [0.315, 9.419, 16.31], [4.509, 8.563, 17.048], [7.913, 0.974, 23.285], [10.573, 9.727, 22.182], [3.956, 2.72, 23.664], [6.57, 4.677, 17.191], [3.985, -0.172, 16.41], [6.436, 4.476, 21.894], [6.766, 2.728, 23.71], [1.514, 6.222, 23.71], [4.48, 1.176, 17.777], [9.206, 2.726, 23.65], [9.489, 4.305, 19.261], [3.907, 4.471, 21.708], [5.536, 3.001, 14.536], [1.189, 0.976, 21.9], [6.767, 6.226, 23.708], [5.45, 5.951, 20.063], [5.219, 9.705, 20.042], [5.223, 7.769, 19.048], [3.722, 9.528, 14.453], [4.411, 1.362, 14.737], [1.911, 2.898, 15.39], [2.167, 5.847, 16.424], [9.797, 7.625, 11.782], [9.186, 2.401, 17.93], [4.698, 4.22, 17.782], [10.254, 6.192, 15.524], [9.767, 3.838, 14.7], [7.576, 7.554, 12.481], [10.036, 0.584, 15.29], [1.165, 9.101, 12.73], [7.622, 4.578, 18.803], [3.655, 7.134, 14.81], [0.495, 2.101, 14.004], [4.618, 0.287, 12.267], [7.693, 3.911, 11.202], [8.142, 1.136, 16.61]]}, "run_times": ["melt and quench of 2 cells with the learned potential PET-MAD, 64 runs (164 atoms): 2,319 to 6,924 s each on 4 vCPUs (AMD EPYC, Intel Xeon).", "r²SCAN relaxation, 128 runs (164 atoms): 512 to 8,379 s each on 16 vCPUs (AMD EPYC, Intel Xeon).", "HSE06 single point, 4 runs (164 atoms): 915 to 1,430 s each on 16 vCPUs (Intel Xeon)."]}